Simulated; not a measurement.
{"conductor": "Cu (fcc)", "space_group": "Fm-3m (225)", "shape": "a free-standing (110) film", "atoms_in_the_bare_cut's_repeat": "Cu2", "nominal_thickness_nm_at_r²SCAN's_lattice": 0.25, "series": ["The (110) films of Cu (fcc)"], "about": "The ballistic conductance counts the channels that are open along the current, with the atoms at rest. It's the most that this perfect periodic structure could pass, with ideal contacts, and isn't a resistivity: a real line conducts far less once it's longer than a mean free path, and roughness can scatter its surface's states most.", "method": "Plane-wave PAW DFT in VASP, in r²SCAN, PBEsol and RPBE, at 450 eV, with the datasets Cu, about 15 Å of vacuum and no dipole correction. The structure is r²SCAN's, and in PBEsol and RPBE it's scaled evenly to that method's own bulk volume, without being relaxed again. The self-consistent run, which gives the work function, has a Gaussian smearing of 0.06 eV, and k-points that span 160 Å or more. In its fixed potential we took the bands and their slopes at 818 k-points in r²SCAN, on a mesh that is 3 times as fine near the Fermi level. Our own script then continued each level linearly across its cell of that mesh, found the chemical potential at 300 K, and averaged the number of open channels over the electrons' energies. The bulk's values are calculated likewise, along the same direction. The nominal thickness is that of a layer that holds the conductor's atoms at the bulk's mean volume for an atom. The excess energy is at 0 K, over as much of the bulk crystal as its atoms make. 1 fΩ m² is 10⁻¹⁵ Ω m², and one quantum is 77.5 µS.", "structure_found_by": "It's a flat cut through the crystal. It keeps r²SCAN's bulk lattice along its plane, in the shortest repeat. PBEsol relaxed all its atoms, both as cut and from a shaken start with no symmetry. The shaken one ended no lower, to within 3 meV, so r²SCAN then relaxed the other. Longer repeats and other packings weren't searched, so it needn't be the lowest form, and a real film might reconstruct or break up. r²SCAN's relaxation has 0.1 eV of smearing, and k-points that span 40 Å or more. With those it also tried a start with parallel moments and one with mixed signs. No moment of 0.1 μB stayed that lowers the cell by 3 meV, so the final runs start with no spin.", "tests": "Our sums gave free electrons' exact conductance within 1% in one, two and three dimensions, but they can miscount at a node or a small gap, usually upwards, unless the mesh there is very fine. Several metals' bulk conductances are within about 1% of those that a second code, our DFT code, gave by another method, and CoSi's and CuAl2's within 3%. A finer mesh moved most tested bulks' by at most about 1%. In seven films, of Cu, Ru, Mo, NiAl, MoP, CoSi and NbAs, a cutoff of 600 eV, 5 Å more vacuum, denser k-points or a finer mesh for the bands moved r²SCAN's conductance by at most 1.1%, its excess energy by 0.4% and its work function by 0.03 eV (0.7%). ", "lab_check": "The conductance hasn't been checked against measurements. The work functions missed our check, on 24 clean faces of ten elements, in films of 1.5 nm or more, against Derry, Kern and Worth's recommended values (as arXiv:1902.07811 quotes them). On average r²SCAN's were 0.28 eV (5.9%) off, PBEsol's 0.20 eV (4.2%) and RPBE's 0.41 eV (8.7%), mostly too low, where our mark was 5%. Their changes between faces were 38 to 43% off, against a mark of 35%, though about 89% had the right sign.", "results": {"r²SCAN": {"ballistic_conductance_along": {"[1-10]": {"in_quanta_of_2e2_over_h_per_nm_of_width": 4.67, "per_area_of_the_cross_section_per_fOhm_m2": 1.43, "the_bulk's_per_fOhm_m2": 1.17, "over_the_bulk's": 1.22, "quanta_with_the_chemical_potential_shifted_by_eV": {"-0.2": 4.26, "-0.1": 4.49, "+0.1": 4.82, "+0.2": 4.98}, "conductivity_over_the_bulk's_if_all_states_had_one_lifetime": 1.23}, "[001]": {"in_quanta_of_2e2_over_h_per_nm_of_width": 4.42, "per_area_of_the_cross_section_per_fOhm_m2": 1.36, "the_bulk's_per_fOhm_m2": 1.11, "over_the_bulk's": 1.22, "quanta_with_the_chemical_potential_shifted_by_eV": {"-0.2": 4.03, "-0.1": 4.25, "+0.1": 4.58, "+0.2": 4.73}, "conductivity_over_the_bulk's_if_all_states_had_one_lifetime": 1.2}}, "density_of_states_at_the_chemical_potential_per_eV_and_atom_of_the_conductor": 0.375, "the_bulk's_density_of_states": 0.282, "work_function_eV": 4.31, "excess_energy_eV_per_atom": 0.937, "excess_energy_per_nominal_surface_J_m2": 1.66}, "PBEsol": {"lengths_scaled_by": 0.9966, "ballistic_conductance_along": {"[1-10]": {"in_quanta_of_2e2_over_h_per_nm_of_width": 4.71, "per_area_of_the_cross_section_per_fOhm_m2": 1.45, "the_bulk's_per_fOhm_m2": 1.18, "over_the_bulk's": 1.22, "quanta_with_the_chemical_potential_shifted_by_eV": {"-0.2": 4.31, "-0.1": 4.54, "+0.1": 4.87, "+0.2": 5.03}, "conductivity_over_the_bulk's_if_all_states_had_one_lifetime": 1.24}, "[001]": {"in_quanta_of_2e2_over_h_per_nm_of_width": 4.44, "per_area_of_the_cross_section_per_fOhm_m2": 1.37, "the_bulk's_per_fOhm_m2": 1.12, "over_the_bulk's": 1.22, "quanta_with_the_chemical_potential_shifted_by_eV": {"-0.2": 4.04, "-0.1": 4.27, "+0.1": 4.6, "+0.2": 4.76}, "conductivity_over_the_bulk's_if_all_states_had_one_lifetime": 1.19}}, "density_of_states_at_the_chemical_potential_per_eV_and_atom_of_the_conductor": 0.389, "the_bulk's_density_of_states": 0.295, "work_function_eV": 4.44, "excess_energy_eV_per_atom": 0.984, "excess_energy_per_nominal_surface_J_m2": 1.76}, "RPBE": {"lengths_scaled_by": 1.0272, "ballistic_conductance_along": {"[1-10]": {"in_quanta_of_2e2_over_h_per_nm_of_width": 4.46, "per_area_of_the_cross_section_per_fOhm_m2": 1.33, "the_bulk's_per_fOhm_m2": 1.12, "over_the_bulk's": 1.19, "quanta_with_the_chemical_potential_shifted_by_eV": {"-0.2": 3.96, "-0.1": 4.25, "+0.1": 4.63, "+0.2": 4.8}, "conductivity_over_the_bulk's_if_all_states_had_one_lifetime": 1.22}, "[001]": {"in_quanta_of_2e2_over_h_per_nm_of_width": 4.25, "per_area_of_the_cross_section_per_fOhm_m2": 1.27, "the_bulk's_per_fOhm_m2": 1.05, "over_the_bulk's": 1.21, "quanta_with_the_chemical_potential_shifted_by_eV": {"-0.2": 3.78, "-0.1": 4.05, "+0.1": 4.42, "+0.2": 4.59}, "conductivity_over_the_bulk's_if_all_states_had_one_lifetime": 1.18}}, "density_of_states_at_the_chemical_potential_per_eV_and_atom_of_the_conductor": 0.409, "the_bulk's_density_of_states": 0.309, "work_function_eV": 4.09, "excess_energy_eV_per_atom": 0.701, "excess_energy_per_nominal_surface_J_m2": 1.18}}, "agreement_on_the_conductance_per_area": {"[1-10]": {"range_across_methods_as_percent_of_their_mean": 9, "it_is": "above the bulk's in every method"}, "[001]": {"range_across_methods_as_percent_of_their_mean": 7, "it_is": "above the bulk's in every method"}}, "inside_the_film": {"about": "In r²SCAN. The shares of the conductance along [1-10] weigh each state by its projections on the atoms' spheres, which favour d orbitals.", "layers": 2, "spacings_of_the_top_layers_in_the_bulk_and_here_A": [[1.264, 0.838]], "percent_of_the_conductance_by_layer_from_the_top": [["Cu", 50.0], ["Cu", 50.0]]}, "structure_in_r²SCAN": {"repeat_A": [[2.5284, 0.0, 0.0], [0.0, 3.5756, 0.0]], "currents'_directions": {"[1-10]": [1.0, 0.0, 0.0], "[001]": [0.0, 1.0, 0.0]}, "atoms_A": [["Cu", 1.264, 1.788, 7.731], ["Cu", 0.0, 0.0, 8.569]]}, "run_times": ["r²SCAN relaxation of a bulk crystal, in VASP (1 atoms): 18 s on 16 vCPUs (AMD EPYC).", "r²SCAN bands of a bulk crystal, in VASP (1 atoms): 175 s on 16 vCPUs (AMD EPYC).", "PBEsol relaxation of a bulk crystal, in VASP, 2 runs (1 atoms): 5 to 10 s each on 16 vCPUs (AMD EPYC).", "PBEsol bands of a bulk crystal, in VASP (1 atoms): 83 s on 16 vCPUs (AMD EPYC).", "RPBE relaxation of a bulk crystal, in VASP, 2 runs (1 atoms): 6 to 14 s each on 16 vCPUs (AMD EPYC).", "RPBE bands of a bulk crystal, in VASP (1 atoms): 78 s on 16 vCPUs (AMD EPYC).", "PBEsol relaxation of a film, in VASP, 2 runs (2 atoms): 42 to 44 s each on 16 vCPUs (AMD EPYC).", "r²SCAN relaxation of a film, in VASP (2 atoms): 65 s on 16 vCPUs (AMD EPYC).", "r²SCAN single point of a film, in VASP, 2 runs (2 atoms): 57 to 103 s each on 16 vCPUs (AMD EPYC, Intel Xeon).", "r²SCAN bands of a film, in VASP (2 atoms): 1,256 s on 16 vCPUs (AMD EPYC).", "r²SCAN single point of a bulk crystal, in VASP (1 atoms): 1,433 s on 16 vCPUs (AMD EPYC).", "PBEsol bands of a film, in VASP (2 atoms): 584 s on 16 vCPUs (AMD EPYC).", "PBEsol single point of a bulk crystal, in VASP (1 atoms): 1,206 s on 16 vCPUs (AMD EPYC).", "RPBE bands of a film, in VASP (2 atoms): 418 s on 16 vCPUs (AMD EPYC).", "RPBE single point of a bulk crystal, in VASP (1 atoms): 993 s on 16 vCPUs (AMD EPYC)."]}